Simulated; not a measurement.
{"formula": "Ta2WAu", "space_group": "Cmmm", "property": "electric field gradients and quadrupole couplings", "method": {"name": "r²SCAN", "program": "dft", "known_error": "These runs use's own PAW data, which differ from the ground state's."}, "notes": ["The gradients are for atoms at rest. Vzz is the tensor's principal value of largest size. A coupling is the size of eQVzz/h, for the isotope's tabulated quadrupole moment Q (Stone, IAEA, INDC(NDS)-0833, 2021).", "Spin–orbit coupling is left out, which can move the gradients at and beside Ta, W and Au. In our tests it moved some heavy elements' by next to nothing, and Bi's in Bi₂Se₃ by over half.", "We haven't compared a gradient at W with measurement, so the known error doesn't cover it."], "caution": "Some of these results are doubtful; see the notes after them.", "structure": {"cell": {"a": 3.329, "b": 4.486, "c": 9.16}, "sites": [["Ta", "4k", 0, 0, 0.2459], ["W", "2b", 0.5, 0, 0], ["Au", "2c", 0.5, 0, 0.5]], "relaxed_in": "r²SCAN", "starting_structure": "a calculated one from the Alexandria database"}, "values": {"sites": {"Ta": {"Vzz_1e21_V_per_m2": -11.6, "asymmetry": 0.24, "isotope": "181Ta", "quadrupole_coupling_size_MHz": 885, "highest_NQR_line_MHz": 189}, "W": {"Vzz_1e21_V_per_m2": 8.26, "asymmetry": 0.52}, "Au": {"Vzz_1e21_V_per_m2": 19.9, "asymmetry": 1.0, "isotope": "197Au", "quadrupole_coupling_size_MHz": 263, "highest_NQR_line_MHz": 152}}}, "ground_state": {"method": "r²SCAN", "program": "dft", "energy_above_hull_meV_per_atom": 95, "magnetic_order": "none"}, "notes_on_the_results": {"notes": ["By Löwdin's projections in the DFT code, Au's d orbitals hold 9.56 electrons, and dxy + dx²−y² − (dxz + dyz)/2 − dz² is −0.04, with z along the axis of Vzz. These counts move charge from anions to cations, so they compare only between sites with like neighbours, and to about 0.03 electron. A positive imbalance makes Vzz more positive, but uneven p orbitals, which aren't counted, often outweigh it.", "The gradient at Au is less sure than the known error says. Those of linear gold(I) were 11 to 38% too small, and those of square-planar gold(III) up to 1.9 mm/s off, most of all where the measured one is near zero.", "At Ta and W, a coarser mesh of k-points may change the gradient by up to a quarter, or by 0.04 × 10²¹ V/m² where it is small.", "Where the asymmetry is near 1, Vzz's sign and axis say little."]}, "run_times": {"this_property": ["r²SCAN single point with electric field gradients (4 atoms, 16,000 k-points): 7.4 min on 4 vCPUs (Intel Xeon).", "r²SCAN single point with electric field gradients on a coarser k-mesh as a check (4 atoms, 6,300 k-points): 84 s on 4 vCPUs (Intel Xeon).", "r²SCAN single point (4 atoms, 3,200 k-points): 38 s on 4 vCPUs (AMD EPYC).", "Together these used 38 vCPU-minutes."]}}